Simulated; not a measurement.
{"formula": "HfTe4Cl6", "space_group": "P-1", "property": "effective masses", "method": {"name": "r²SCAN+rVV10 without spin–orbit coupling or phonons, as the bare bands' conductivity masses, averaged over each edge's carriers at 300 K", "program": "The DFT code and BoltzTraP2 26.3.1", "known_error": "We have no test on crystals of molecules, whose masses depend strongly on the functional, and whose real carriers often hop as small polarons."}, "notes": ["A carrier's mass is the harmonic mean over directions.", "The distance to the next band is the least at one k-point, among the states within 0.1 eV of the edge.", "Spin–orbit coupling on its heavy atoms can change the masses markedly.", "Coordinates of k are in the reciprocal axes of the conventional cell."], "caution": "The crystal's structure or ground state is in some doubt; see the notes after the results.", "structure": {"cell": {"a": 6.672, "b": 6.707, "c": 8.035, "alpha": 73.62, "beta": 76.56, "gamma": 85.37}, "sites": [["Hf", "1a", 0, 0, 0], ["Te", "2i", 0.2731, 0.681, 0.451], ["Te", "2i", 0.4894, 0.5849, 0.7092], ["Cl", "2i", 0.122, 0.641, 0.1111], ["Cl", "2i", 0.211, 0.0178, 0.7001], ["Cl", "2i", 0.2814, 0.1317, 0.0803]], "relaxed_in": "r²SCAN+rVV10", "starting_structure": "a measured one from the Crystallography Open Database"}, "values": {"electron_mass_mₑ": 1.4, "electron_masses_by_direction_mₑ": {"at 3° from [1−11]": 0.8, "at 16° from [11−1]": 1.4, "at 15° from [011]": 6.6}, "electron_density_of_states_mass_mₑ": 2.3, "effective_density_of_conduction_states_at_300_K_per_cm3": 8.5e+19, "conduction_bottom_at": "zone-boundary point k = (0.5, 0, 0)", "distance_to_the_next_conduction_band_eV": 1.08, "hole_mass_mₑ": 2.5, "hole_masses_by_direction_mₑ": {"at 11° from [01−1]": 1.3, "at 15° from the normal to the bc plane": 3.2, "at 23° from [011]": 9.3}, "hole_density_of_states_mass_mₑ": 4.7, "effective_density_of_valence_states_at_300_K_per_cm3": 2.5e+20, "valence_top_at": "zone-boundary point k = (0.5, 0, 0)", "distance_to_the_next_valence_band_eV": 0.04}, "ground_state": {"method": "r²SCAN+rVV10", "program": "dft", "energy_above_hull_meV_per_atom": 6, "magnetic_order": "none"}, "notes_on_the_results": {"notes": ["The remaining notes are on the crystal's structure and ground state.", "In our tests on crystals of molecules, so narrow a gap in r²SCAN+rVV10 was typically 25 to 40% narrower than HSE06's."]}, "run_times": {"this_property": ["r²SCAN+rVV10 single point with band energies, 5 runs (11 atoms, 36 k-points): from 9 s (bands at 86 k-points) to 31 s (bands at 320 k-points) on 16 vCPUs (Intel Xeon), summing to 1.8 min.", "BoltzTraP2, band interpolation and Boltzmann transport (11 atoms, 3 bands, 599 irreducible k-points): 6 s on 4 vCPUs (Intel Xeon).", "Together these used 29 vCPU-minutes."]}}